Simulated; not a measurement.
{"property": "formation energy and charge levels of a defect in a 2D semiconductor or insulator", "host": "monolayer WSe₂ (2H)", "formula": "WSe2", "defect": "Co on a site of W", "symbol": "Co_W", "series": ["Atoms on a site of W, in monolayer WSe₂, with what is put in changing", "Monolayers with Co on the site of a cation, with the host changing", "Co_W in monolayer WSe₂, with the biaxial strain changing"], "method": "Plane-wave PAW DFT in our DFT code, on a free-standing monolayer that repeats only in its plane, with no symmetry and no vibrations. r²SCAN+rVV10 made 97 rough relaxations in a cell of 48 sites at one k-point, from different sites, remade bonds, random moves and net spins, and from the lowest neutral shapes among 120 relaxations in the learned potential PET-MAD and in another. r²SCAN+rVV10 relaxed the lowest few at each charge in the main cell of 108 sites at Γ, and HSE06, which has no dispersion here, relaxed the lowest few of those, and each charge's shape at the next. r²SCAN+rVV10 also tried HSE06's lowest. rev-vdW-DF2 relaxed only r²SCAN+rVV10's lowest, or failing that HSE06's. Each of these three functionals has its own lattice, which is held. Forces were brought under 0.025 eV/Å. The charges from −2 to +2 were tried. The screened hybrid is a single point on HSE06's structure. It is r²SCAN with a share of exact exchange that follows the sheet's calculated screening, from 6% at short range to 100% at long range. Spin–orbit coupling is only in the values that name it, which are single points with any moment along the normal. Each listed charge's lowest state in the main cell was tested by our DFT code's search for lower electronic states. A charged cell is corrected to a lone defect by our own form of the dielectric-slab correction (after Komsa and others, Phys. Rev. X 4, 031044), with r²SCAN+rVV10's static polarisabilities and the far atoms' potentials.", "lab_check_and_known_error": "This kind missed its lab check for levels, sites and ionisation energies, and passed it for the type of doping. The levels were measured by tunnelling in Mo and W dichalcogenides on substrates, while these sheets are free, and are themselves uncertain by 0.1 to 0.35 eV. With spin–orbit shifts added, HSE06's one-electron levels missed 21 measured depths by 0.30 eV on average (14% of the gap, against a mark of 10%), mostly by being shallower, and ordered 87% of clearly different pairs rightly. Its charge transition levels missed 12 by 0.29 eV (15%), the screened hybrid's by 0.27 (14%), and both ordered only 55% rightly. HSE06 had the measured type of doping in 24 of 26 cases, and the site, shape or spin in 10 of 14, some of them measured on thicker crystals, and two hosts' ionisation energies missed by 3% on average. Before doubtful measurements were set aside those were 25 of 29, 10 of 15 and, for three hosts, 6%. No formation energy was checked against a measurement. In r²SCAN+rVV10, and mostly in Mo and W dichalcogenides, a cell about twice as large moved formation energies and levels by 0.02 eV on average (under 1% of the mean energy or gap), though a shallow carrier's can move by 0.2. In that functional VASP repeated 49 formation energies to 0.02 eV on average (0.7% of their mean size), and 99 levels to under 0.01 eV (0.3% of the gap). In 59 cases from across this kind, a search with three times the starts found an HSE06 state that was over 0.1 eV lower (4% of a typical gap) at 10 of 195 charges, by up to 0.85 eV, though at none in a Mo or W dichalcogenide.", "definitions": "A defect counts as named while its guests stay near their sites and no other atom leaves its own by most of a bond. Other defects of the same atoms, such as swaps, weren't searched in full. Charge transition levels are thermodynamic, between the lowest shapes and spins found at each charge, and include the weakly screened energy of charging a sheet in vacuum. Of the band gaps, only the screened hybrid's and G₀W₀'s have that energy too, so a level just beyond another method's edge (a negative depth) can be inside a free sheet's gap. The screened hybrid's depths can be a few tenths of an eV too large, as its gap is mostly wider than G₀W₀'s and lacks spin–orbit coupling. A substrate or a dielectric would narrow the gap, and make donors and acceptors shallower. A carrier spreads over the cell if its mean weight on the outer half of the atoms is over 60% of that on all. A charge that is only such a carrier isn't counted, and a method that doesn't hold a charge has no value for its levels. A defect that is positive at mid-gap acts as a donor, and one that is negative as an acceptor, while a neutral one may still be a deep trap. There two charges are given where a level lies within 0.1 eV, and a neutral defect's spread carrier counts as given up. The screening length is 2π times the in-plane polarisability. One-electron levels are Kohn–Sham eigenvalues above that method's valence band, aligned by the far atoms with no charge correction. They're among the ten bands on either side of the last filled one, less those that spread over the cell. Without spin or spin–orbit coupling each holds two electrons. HSE06's solid reservoirs have r²SCAN+rVV10's cells, which are scaled to its own minimum unless they hold layers, chains or molecules. In a limit that is rich in one of the host's elements, the monolayer sets the other's, and no further compound is considered. A method in which the monolayer is unstable against its elements has no such limits. Heights count from the bent sheet, and nearest atoms are in Å from the defect's middle, with z along the normal. Moments are Hirshfeld's. A small v is a vacancy.", "notes": ["The functionals differ over magnetic metals, and HSE06 suits them least, so formation energies from metallic Co are less sure, though the levels don't rest on that. In HSE06, r²SCAN+rVV10 and rev-vdW-DF2 that metal has 2.0, 1.7 and 1.6 μB, and a cohesion of 3.2, 4.9 and 5.2 eV an atom.", "Co_W(+1) has its Co 0.16 Å from the site in r²SCAN+rVV10, from which rev-vdW-DF2 starts, against HSE06's 0.01.", "In HSE06 the level to the charge +2 lies well inside the valence band, and isn't listed.", "In HSE06 the charge -2 is stable over less than 0.15 eV, which is within the method's error."], "host_values": {"lattice_constants_Å": {"HSE06": [3.287], "r²SCAN+rVV10": [3.299], "rev-vdW-DF2": [3.304]}, "bonds_in_HSE06_Å": {"W–Se": [2.52]}, "band_gap_eV": {"HSE06": 2.08, "screened hybrid": 2.58, "r²SCAN+rVV10": 1.7, "rev-vdW-DF2": 1.6, "r²SCAN+rVV10 with spin–orbit coupling": 1.41, "G₀W₀ from r²SCAN, on HSE06's structure": 2.35}, "valence_band_from_the_vacuum_eV": {"HSE06": -5.47, "screened hybrid": -5.77, "r²SCAN+rVV10": -5.34, "rev-vdW-DF2": -5.31, "r²SCAN+rVV10 with spin–orbit coupling": -5.09}, "static_screening_length_in_r²SCAN+rVV10_Å": 44.1, "formation_energy_eV_per_formula_unit": {"HSE06": -1.94, "r²SCAN+rVV10": -1.62, "rev-vdW-DF2": -1.48}}, "formation_energy_when_neutral_eV": {"from hcp Co and bcc W": {"HSE06": 3.31, "r²SCAN+rVV10": 3.15, "rev-vdW-DF2": 2.99}, "on the two limits": "They are lower bounds, since a guest's own compounds with the host's elements may form first, which can raise them by several eV.", "W-rich, with Co from hcp Co": {"HSE06": 3.31, "r²SCAN+rVV10": 3.15, "rev-vdW-DF2": 2.99}, "Se-rich, with Co from hcp Co": {"HSE06": 1.37, "r²SCAN+rVV10": 1.53, "rev-vdW-DF2": 1.5}}, "charge_with_the_Fermi_level_at_mid_gap": {"HSE06": "0", "screened hybrid": "0", "r²SCAN+rVV10": "0", "rev-vdW-DF2": "0"}, "charges_stable_within_the_gap": {"HSE06": [1, 0, -1, -2], "screened hybrid": [1, 0, -1, -2]}, "charge_transition_levels": [{"transition": "(+1/0)", "from_the_vacuum_eV": {"HSE06": -5.23, "screened hybrid": -5.22, "r²SCAN+rVV10": -5.16, "rev-vdW-DF2": -5.06, "r²SCAN+rVV10 with spin–orbit coupling": -5.13}, "above_the_valence_band_eV": {"HSE06": 0.25, "screened hybrid": 0.55, "r²SCAN+rVV10": 0.19, "rev-vdW-DF2": 0.25, "r²SCAN+rVV10 with spin–orbit coupling": -0.04}, "below_the_conduction_band_eV": {"HSE06": 1.83, "screened hybrid": 2.03, "r²SCAN+rVV10": 1.52, "rev-vdW-DF2": 1.34, "r²SCAN+rVV10 with spin–orbit coupling": 1.46}}, {"transition": "(0/-1)", "from_the_vacuum_eV": {"HSE06": -4.31, "screened hybrid": -4.29, "r²SCAN+rVV10": -4.25, "rev-vdW-DF2": -4.05, "r²SCAN+rVV10 with spin–orbit coupling": -4.24}, "above_the_valence_band_eV": {"HSE06": 1.17, "screened hybrid": 1.47, "r²SCAN+rVV10": 1.1, "rev-vdW-DF2": 1.26, "r²SCAN+rVV10 with spin–orbit coupling": 0.85}, "below_the_conduction_band_eV": {"HSE06": 0.91, "screened hybrid": 1.1, "r²SCAN+rVV10": 0.61, "rev-vdW-DF2": 0.34, "r²SCAN+rVV10 with spin–orbit coupling": 0.56}}, {"transition": "(-1/-2)", "from_the_vacuum_eV": {"HSE06": -3.41, "screened hybrid": -3.42, "r²SCAN+rVV10": -3.41, "rev-vdW-DF2": -3.36, "r²SCAN+rVV10 with spin–orbit coupling": -3.39}, "above_the_valence_band_eV": {"HSE06": 2.07, "screened hybrid": 2.35, "r²SCAN+rVV10": 1.93, "rev-vdW-DF2": 1.96, "r²SCAN+rVV10 with spin–orbit coupling": 1.7}, "below_the_conduction_band_eV": {"HSE06": 0.01, "screened hybrid": 0.23, "r²SCAN+rVV10": -0.23, "rev-vdW-DF2": -0.36, "r²SCAN+rVV10 with spin–orbit coupling": -0.29}}], "agreement_of_the_methods": "HSE06, r²SCAN+rVV10 and rev-vdW-DF2 agree on the sign of the formation energy from the elements, and span 0.32 eV, or 10% of the largest. HSE06, screened hybrid, r²SCAN+rVV10 and rev-vdW-DF2 agree on its charge at mid-gap. From the vacuum, the 4 functionals' (+1/0) levels span 0.17 eV, or 8% of HSE06's gap. From the vacuum, the 4 functionals' (0/-1) levels span 0.26 eV, or 13% of HSE06's gap. From the vacuum, the 4 functionals' (-1/-2) levels span 0.06 eV, or 3% of HSE06's gap.", "states": [{"charge": 1, "method": "HSE06", "net_spin_μB": 2, "structure": "One Co lies on a site of W, with 6 Se at 2.54 (×4) and 2.56 (×2) Å and 6 W at 3.33 (×2) and 3.35 (×4) Å.", "largest_moments_μB": ["Co 2.30", "W -0.23", "W -0.23", "W -0.13", "W -0.13", "Se 0.10", "Se 0.10"], "Bader_charges_e": ["Co +0.74"], "one_electron_levels_in_the_gap_eV": {"HSE06": ["0.87 (×2): up, empty, 60% on W, 36% on Se", "1.10: up, empty, 63% on W, 32% on Se, 5% on Co", "1.01 (×2): down, empty, 53% on W, 34% on Se, 14% on Co", "1.93: down, empty, 80% on W, 20% on Se"], "r²SCAN+rVV10 with spin–orbit coupling": ["0.07: filled", "0.51 (×2): empty", "0.57: empty", "0.60: empty", "0.73: empty", "0.78: empty", "0.86: empty", "1.06: empty"]}, "charge_correction_eV": 0.71, "nearest_atoms": ["Co 0.00 0.00 0.00", "Se -1.67 -0.98 -1.64", "Se 1.67 -0.98 1.64", "Se 1.67 -0.98 -1.64", "Se -1.67 -0.98 1.64", "Se 0.00 1.96 1.65", "Se 0.00 1.96 -1.65", "W 3.32 -0.07 0.00", "W -3.33 -0.07 0.00", "W 1.68 -2.90 0.00", "W -1.68 -2.90 0.00", "W -1.63 2.92 0.00", "W 1.63 2.92 0.00"], "next_states_found": [{"higher_by_eV": {"HSE06": 0.13}, "net_spin_μB": 2, "structure": "One Co lies 0.19 Å sideways from a site of W, with 6 Se at 2.42 (×4) and 2.63 (×2) Å and 4 W at 3.18, 3.25 (×2) and 3.41 Å."}, {"higher_by_eV": {"HSE06": 0.25}, "net_spin_μB": 2, "structure": "One Co lies 0.17 Å sideways from a site of W, with 6 Se at 2.40 (×4) and 2.46 (×2) Å and 4 W at 3.18 (×2) and 3.40 (×2) Å."}]}, {"charge": 0, "method": "HSE06", "net_spin_μB": 3, "structure": "One Co lies 0.12 Å sideways from a site of W, with 6 Se at 2.51 (×2) and 2.56 (×4) Å and 6 W at 3.23, 3.28 (×2), 3.35, 3.44 and 3.46 Å.", "largest_moments_μB": ["Co 2.35", "W 0.33", "W 0.27", "W -0.27", "W -0.23", "W -0.11", "Se 0.11"], "Bader_charges_e": ["Co +0.76"], "one_electron_levels_in_the_gap_eV": {"HSE06": ["0.10: up, filled, 80% on Se, 12% on Co, 9% on W", "0.16: up, filled, 82% on Se, 10% on Co, 8% on W", "0.30: up, filled, 61% on W, 35% on Se", "1.11: up, empty, 57% on W, 38% on Se, 5% on Co", "1.19: up, empty, 62% on W, 33% on Se, 5% on Co", "1.31: down, empty, 50% on W, 33% on Se, 17% on Co", "1.35: down, empty, 59% on W, 32% on Se, 9% on Co"], "r²SCAN+rVV10 with spin–orbit coupling": ["0.10 (×2): filled", "0.22: filled", "0.67: empty", "0.78: empty", "0.84: empty", "0.89: empty", "1.07: empty", "1.29: empty"]}, "nearest_atoms": ["Co 0.00 0.00 0.00", "Se 1.67 -1.07 1.62", "Se 1.67 -1.07 -1.62", "Se 0.05 1.88 -1.66", "Se 0.05 1.89 1.66", "Se -1.63 -1.10 1.64", "Se -1.63 -1.10 -1.64", "W -1.56 2.83 0.00", "W -3.28 -0.19 0.00", "W 1.70 2.81 0.00", "W 3.35 -0.13 0.00", "W 1.71 -3.00 0.00", "W -1.63 -3.04 0.00"], "next_states_found": [{"higher_by_eV": {"HSE06": 0.17}, "net_spin_μB": 3, "structure": "One Co lies 0.23 Å sideways from a site of W, with 6 Se at 2.40 (×4) and 2.66 (×2) Å and 4 W at 3.15 (×2) and 3.38 (×2) Å."}, {"higher_by_eV": {"HSE06": 0.2}, "net_spin_μB": 3, "structure": "One Co lies 0.09 Å sideways from a site of W, with 6 Se at 2.44 (×4) and 2.58 (×2) Å and 5 W at 3.23, 3.31 (×2), 3.37 and 3.43 Å."}]}, {"charge": -1, "method": "HSE06", "net_spin_μB": 4, "structure": "One Co lies 0.06 Å sideways from a site of W, with 6 Se at 2.53 (×4) and 2.56 (×2) Å and 6 W at 3.28 (×2), 3.37 (×2) and 3.39 (×2) Å.", "largest_moments_μB": ["Co 2.44", "W 0.30", "W 0.29", "W 0.29", "W 0.29", "W -0.26", "W -0.26"], "Bader_charges_e": ["Co +0.80"], "one_electron_levels_in_the_gap_eV": {"HSE06": ["0.32 (×2): up, filled, 81% on Se, 11% on Co, 8% on W", "0.54 (×2): up, filled, 58% on W, 37% on Se, 5% on Co", "1.33: up, empty, 61% on W, 34% on Se", "0.22: down, filled, 59% on W, 30% on Se, 11% on Co", "1.58: down, empty, 53% on W, 34% on Se, 13% on Co", "1.61: down, empty, 61% on W, 29% on Se, 11% on Co"], "r²SCAN+rVV10 with spin–orbit coupling": ["0.30 (×3): filled", "0.43: filled", "0.76: empty", "1.06: empty", "1.23: empty", "1.32: empty"]}, "charge_correction_eV": 0.78, "nearest_atoms": ["Co 0.00 0.00 0.00", "Se 1.71 -0.99 1.64", "Se 1.71 -0.99 -1.64", "Se -1.63 -1.02 -1.64", "Se -1.63 -1.02 1.64", "Se 0.07 1.93 1.64", "Se 0.07 1.93 -1.64", "W -3.28 -0.07 0.00", "W -1.58 2.88 0.00", "W 1.73 -2.91 0.00", "W 3.39 -0.04 0.00", "W -1.65 -2.93 0.00", "W 1.71 2.90 0.00"], "next_states_found": [{"higher_by_eV": {"HSE06": 0.12}, "net_spin_μB": 2, "structure": "One Co lies 0.06 Å sideways from a site of W, with 6 Se at 2.55 Å and 6 W at 3.30 (×2), 3.37 (×2) and 3.40 (×2) Å. Its moments are opposed (a broken-symmetry state), so this isn't a true gap between multiplets."}, {"higher_by_eV": {"HSE06": 0.27}, "net_spin_μB": 6, "structure": "One Co lies 0.06 Å sideways from a site of W, with 6 Se at 2.53 (×2) and 2.56 (×4) Å and 6 W at 3.29 (×2), 3.37 (×2) and 3.44 (×2) Å."}]}, {"charge": -2, "method": "HSE06", "net_spin_μB": 5, "structure": "One Co lies on a site of W, with 6 Se at 2.53 (×4) and 2.56 (×2) Å and 6 W at 3.33 (×3), 3.35 and 3.38 (×2) Å.", "largest_moments_μB": ["Co 2.52", "W 0.36", "W 0.36", "W 0.19", "W 0.19", "Se 0.15", "Se 0.15"], "Bader_charges_e": ["Co +0.83"], "one_electron_levels_in_the_gap_eV": {"HSE06": ["0.46 (×2): up, filled, 81% on Se, 11% on Co, 8% on W", "0.70 (×2): up, filled, 56% on W, 40% on Se", "0.76: up, filled, 63% on W, 32% on Se, 5% on Co", "0.51: down, filled, 57% on W, 29% on Se, 14% on Co", "1.76: down, empty, 62% on W, 28% on Se, 11% on Co", "1.83: down, empty, 49% on W, 38% on Se, 12% on Co"], "r²SCAN+rVV10 with spin–orbit coupling": ["0.20: filled", "0.47 (×3): filled", "0.58: filled", "0.63: filled", "1.26: empty"]}, "charge_correction_eV": 3.06, "nearest_atoms": ["Co 0.00 0.00 0.00", "Se 1.67 -0.96 1.64", "Se 1.67 -0.96 -1.64", "Se -1.67 -0.96 1.64", "Se -1.67 -0.96 -1.64", "Se 0.00 1.96 1.64", "Se 0.00 1.96 -1.64", "W 1.65 -2.89 0.00", "W -1.65 -2.89 0.00", "W 3.34 -0.04 0.00", "W -3.34 -0.04 0.00", "W -1.65 2.94 0.00", "W 1.65 2.94 0.00"], "next_states_found": [{"higher_by_eV": {"HSE06": 0.17}, "net_spin_μB": 3, "structure": "One Co lies 0.08 Å sideways from a site of W, with 6 Se at 2.49 (×2) and 2.58 (×4) Å and 5 W at 3.27 (×2), 3.34, 3.36 and 3.43 Å. Its moments are opposed (a broken-symmetry state), so this isn't a true gap between multiplets."}, {"higher_by_eV": {"HSE06": 0.51}, "net_spin_μB": 1, "structure": "One Co lies 0.26 Å along the normal and 0.63 Å sideways from a site of W, with 5 Se at 2.31 (×2), 2.34 (×2) and 2.47 Å and 3 W at 2.81, 2.85 and 3.38 Å. From it, that site's other neighbours are 1 Se at 3.47 Å."}]}], "lowest_neutral_shapes_of_the_search": [{"method": "r²SCAN+rVV10, roughly, in the small cell", "above_the_lowest_eV": 0.0, "net_spin_μB": 3, "structure": "One Co lies 0.28 Å sideways from a site of W, with 6 Se at 2.38 (×4) and 2.66 (×2) Å and 4 W at 3.08 (×2) and 3.38 (×2) Å."}, {"method": "r²SCAN+rVV10, roughly, in the small cell", "above_the_lowest_eV": 0.04, "net_spin_μB": 1, "structure": "One Co lies 0.27 Å along the normal and 0.49 Å sideways from a site of W, with 5 Se at 2.29, 2.33 (×2), 2.40 and 2.44 Å and 3 W at 2.90, 2.98 and 3.24 Å. From it, that site's other neighbours are 1 Se at 3.42 Å."}, {"method": "r²SCAN+rVV10, roughly, in the small cell", "above_the_lowest_eV": 0.09, "net_spin_μB": 3, "structure": "One Co lies on a site of W, with 6 Se at 2.40 (×3) and 2.42 (×3) Å and 6 W at 3.37 (×5) and 3.38 Å."}], "run_times": ["r²SCAN+rVV10 single point in our DFT code (48 atoms): 18 s on 4 vCPUs (AMD EPYC).", "r²SCAN+rVV10 rough relaxations of the search, up to eight in turn, in our DFT code, 23 runs (48 atoms): 48 to 1,457 s each on 4 vCPUs (AMD EPYC, Intel Xeon).", "relaxations with a learned potential, and not DFT (48 atoms): 7 s on one shared H100.", "relaxations with the learned potential PET-MAD, and not DFT (48 atoms): 80 s on 16 vCPUs (Intel Xeon).", "r²SCAN+rVV10 single point in our DFT code, 7 runs (108 atoms): 47 to 154 s each on 16 vCPUs (AMD EPYC).", "r²SCAN+rVV10 relaxation in our DFT code, 20 runs (108 atoms): 109 to 521 s each on 16 vCPUs (AMD EPYC, AMD EPYC 9755).", "HSE06 single point in our DFT code (108 atoms): 14 s on one H200.", "HSE06 relaxation in our DFT code, 14 runs (108 atoms): 24 to 58 s each on one H100.", "HSE06 relaxation in our DFT code, 12 runs (108 atoms): 16 to 52 s each on one H200.", "HSE06 search for a lower electronic state in our DFT code, 3 runs (108 atoms): 59 to 122 s each on one H200.", "r²SCAN+rVV10 search for a lower electronic state in our DFT code, 10 runs (108 atoms): 337 to 1,418 s each on 16 vCPUs (AMD EPYC, AMD EPYC 9755, Intel Xeon).", "screened hybrid single point in our DFT code (108 atoms): 36 s on one H200.", "screened hybrid single point with a search for a lower electronic state in our DFT code, 2 runs (108 atoms): 159 to 161 s each on one H200.", "rev-vdW-DF2 single point in our DFT code (108 atoms): 27 s on 16 vCPUs (AMD EPYC).", "rev-vdW-DF2 relaxation with a search for a lower electronic state in our DFT code, 5 runs (108 atoms): 189 to 220 s each on 16 vCPUs (AMD EPYC).", "r²SCAN+rVV10 spin–orbit single point in our DFT code (108 atoms): 15 s on one H200.", "r²SCAN+rVV10 spin–orbit single point with a search for a lower electronic state in our DFT code, 5 runs (108 atoms): 45 to 73 s each on one H200.", "HSE06 search for a lower electronic state in our DFT code, 4 runs (108 atoms): 67 to 87 s each on one H100.", "screened hybrid single point with a search for a lower electronic state in our DFT code, 3 runs (108 atoms): 177 to 203 s each on one H100."]}